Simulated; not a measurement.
{"formula": "BaSrNF", "space_group": "R3m", "property": "second-order optical susceptibility", "method": {"name": "r²SCAN perturbation theory to third order, for the electrons at low frequency with the ions held", "program": "The DFT code, with our own scripts for the figures over directions", "known_error": "In our tests on 17 crystals with gaps over 1.5 eV in r²SCAN, a main entry was typically 15% from the one measured with infrared light and at worst 3 times it, in NaNO₂, and small entries were far rougher."}, "notes": ["The response has local fields but no excitons, and keeps r²SCAN's own gap, which is about 2.2 eV on its k-mesh, though a mesh can miss the band edges.", "d is half of χ⁽²⁾, in Voigt's notation with x along a and z along c. Symmetry, and Kleinman's at low frequency, gives the entries that aren't listed, and all change sign in the inverted crystal.", "A powder's d is Kurtz and Perry's root mean square over orientations, which ignores phase matching. The largest d is a size, without its sign.", "Miller's ratio is the powder's d over the cube of the mean linear susceptibility.", "The remaining notes are on the crystal's structure and ground state.", "The gap in r²SCAN is typically 20 to 30% too narrow, by our tests."], "structure": {"cell": {"a": 3.795, "c": 19.904}, "sites": [["Ba", "3a", 0, 0, 0], ["Sr", "3a", 0, 0, 0.1864], ["N", "3a", 0, 0, 0.5921], ["F", "3a", 0, 0, 0.776]], "relaxed_in": "r²SCAN", "starting_structure": "a calculated one from the Alexandria database"}, "values": {"powder_d_pm_per_V": 43.1, "largest_d_with_pump_and_harmonic_polarised_alike_pm_per_V": 65.2, "light_polarised_for_that_d": "at θ = 68° from z and φ = −30° from x", "d_pm_per_V": {"d22": -48.6, "d31": -27.3, "d33": -2.11}, "refractive_indices_for_light_polarised": {"across c": 2.304, "along c": 1.97}, "miller_ratio_pm_per_V": 0.765}, "ground_state": {"method": "r²SCAN", "program": "dft", "energy_above_hull_meV_per_atom": 16, "magnetic_order": "none"}, "run_times": {"this_property": ["r²SCAN DFPT Raman tensors and χ⁽²⁾ with their ground state (4 atoms, 6×6×6 k-mesh, further k-points of its own for the field's response): 27 s on 16 vCPUs (AMD EPYC)."]}}